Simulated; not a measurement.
{"formula": "Ni2Ir", "space_group": "P-3m1", "property": "optical response and colour of a metal", "method": {"name": "r²SCAN", "program": "dft", "known_error": "In our tests on 21 metals, its reflectance near 633 nm missed the measured one by 4 percentage points in the median, but by 19 to 28 in copper, TiN and AuAl₂, and in an earlier test by 38 in VN."}, "notes": ["The spectrum is that of independent particles, without local fields or spin–orbit coupling. The free electrons' damping isn't calculated, but taken as 0.1 eV. The transitions between bands are smeared by 0.1 eV, and their lifetimes, which would smooth peaks and dips, are left out.", "A reflectance is a flat surface's at normal incidence, and the colour is that of its mirror reflection in daylight. They and ε are means over polarisations. The film is free-standing and has that mean ε, and the sunlight is AM1.5G. The sphere is far smaller than the wavelength, and a value for a range is a mean over photon energy.", "These are the figures of the magnetic order that is given, and can change much with that order. The plasma energy and colour can be far off if the moments are false.", "The lowest plasmon is taken as the first energy at which ε₁ rises through zero with an ε₂ under 2, or under 5 if that zero is sharp. The strongest peak of energy loss can lie far higher. Over 8 eV ε₁ often grazes zero, so the plasmon can be many eV wide, and another zero could have counted. Its energy hasn't been tested against measurement.", "The remaining notes are on the crystal's structure and ground state.", "r²SCAN can give a metal moments that are too large, or that the real one lacks, and can choose the wrong order."], "structure": {"cell": {"a": 2.615, "c": 6.168}, "sites": [["Ni", "2d", "1/3", "2/3", 0.342], ["Ir", "1a", 0, 0, 0]], "relaxed_in": "r²SCAN", "starting_structure": "a calculated one from the Alexandria database"}, "values": {"unscreened_plasma_energy_of_free_electrons_eV": 6.78, "least_unscreened_plasma_energy_over_polarisations_eV": 6.04, "polarisation_of_plasmon_and_onset": "across c", "lowest_plasmon_eV": 20.37, "interband_onset_eV": null, "reflectance_percent": {"450 nm": 70, "550 nm": 68, "633 nm": 70, "650 nm": 71}, "permittivity_at_633_nm": {"ε1": -15, "ε2": 28}, "interband_ε2": {"0.5 eV": 85, "0.75 eV": 59, "1 eV": 47, "1.25 eV": 43, "1.5 eV": 40, "2 eV": 27, "3 eV": 13, "5 eV": 5.5}, "plasmonic_quality_−ε1/ε2_at_633_nm": 0.54, "colour_CIELAB": {"L*": 86, "a*": 2, "b*": -1, "C*": 2}, "sunlight_absorbed_by_an_opaque_piece_percent": 26, "daylight_through_a_10_nm_film_percent": 15, "width_of_hyperbolic_range_eV": 0.0, "absorption_of_a_small_sphere_in_water_um2_per_um3": {"400 to 700 nm": 11, "700 to 1350 nm": 2.9}, "mean_interband_ε2_from_800_to_2500_nm": 52}, "ground_state": {"method": "r²SCAN", "program": "dft", "energy_above_hull_meV_per_atom": 65, "magnetic_order": "ferromagnetic"}, "notes_on_the_results": {"notes": ["The free electrons' plasma energy is 6.78 eV (7.1 across c and 6.0 along c). The plasmon is given for light polarised across c, where the crystal conducts best. That polarisation's ε₁ first rises through zero at 10.47 eV, but with an ε₂ of 2.7 that is too damped to count as a plasmon. With such a loss a zero counts only if its width is under a fifth of its energy, and this one's width is 4.98 eV. The lowest zero that is sharp, or has little loss, is the plasmon at 20.37 eV.", "For light polarised across c, the ε₂ of the transitions between bands is already over 1 at 0.3 eV, the lowest energy that is looked at, so no onset is given. A clear window, in which it stays under 1 just above the plasmon, is looked for only where the plasmon lies under 5 eV.", "At 633 nm, depending on the polarisation, it reflects 71% across c and 69% along c, a contrast of 3 points by the unrounded values.", "The absorption of a small sphere of it in water has no strong, clear peak between 0.5 and 5 eV, but rises to 95 μm² per μm³ by 5 eV. The sphere's plasmon needs ε₁ near −3.5 and a small ε₂.", "The remaining notes are on the crystal's structure and ground state.", "Another structure of this formula, one from Alexandria in space group Cmcm, lies 19 meV per atom below the crystal."]}, "run_times": {"this_property": ["r²SCAN single point with independent-particle optics (3 atoms, 7,056 k-points, 58 bands, k·p interpolation between the k-points, spin-polarised): 6.1 min on 4 vCPUs (Intel Xeon)."]}}